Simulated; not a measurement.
{"formula": "PbZr3O8", "space_group": "I-42m", "property": "dielectric response", "method": {"name": "r²SCAN perturbation theory, at 0 K", "program": "dft", "known_error": "In our tests of r²SCAN on salts of Pb or Bi, without spin–orbit coupling, the static permittivity was typically 17% from the measured one and up to 68% (12 crystals), and no electronic permittivity under 10 was compared with a measurement."}, "notes": ["The indices and the reflectance, at normal incidence, hold well below the gap and above the vibrations, and the polarisability is by Clausius and Mossotti's relation. A single permittivity is a mean over directions, and the single index and the reflectance follow from the mean electronic permittivity. The principal indices are listed lowest first, and the birefringence is their spread.", "Tensors have x along a and y in the plane of a and b, and a Born tensor is that of the atom at its site's listed position, with a row for each direction of the field. An element's sites are numbered in the structure's order.", "The listed frequencies are harmonic, at Γ and transverse, with each degenerate set given once. Stability away from Γ wasn't calculated.", "The static permittivity is for a cell that keeps its shape, so it leaves out any part from a piezoelectric strain.", "The remaining notes are on the crystal's structure and ground state.", "The gap in r²SCAN is typically 20 to 30% too narrow, by our tests."], "values": {"static_permittivity": 74.4, "electronic_permittivity": 5.5, "ionic_permittivity": 68.9, "refractive_index": 2.34, "principal_refractive_indices": [2.239, 2.396, 2.396], "birefringence": 0.156, "reflectance_below_the_gap": 0.162, "electronic_polarisability_Å3_per_formula_unit": 20.2, "static_permittivity_tensor": [[99.7, 0, 0], [0, 99.7, 0], [0, 0, 23.8]], "electronic_permittivity_tensor": [[5.74, 0, 0], [0, 5.74, 0], [0, 0, 5.01]], "born_charges_e": [{"site": "Pb", "mean": 4.55, "tensor": [[4.64, 0, 0], [0, 4.64, 0], [0, 0, 4.35]]}, {"site": "Zr1", "mean": 5.5, "tensor": [[5.84, 0, 0], [0, 5.84, 0], [0, 0, 4.81]]}, {"site": "Zr2", "mean": 5.51, "tensor": [[5.81, 0.26, 0], [-0.26, 5.81, 0], [0, 0, 4.91]]}, {"site": "O1", "mean": -2.79, "tensor": [[-2.95, 0.93, 0.25], [0.93, -2.95, 0.25], [0.24, 0.24, -2.48]]}, {"site": "O2", "mean": -2.47, "tensor": [[-2.58, -0.56, 0.27], [-0.56, -2.58, 0.27], [0.1, 0.1, -2.26]]}], "infrared_active_frequencies_cm-1": [49, 73, 129, 211, 240, 251, 270, 342, 370, 416, 454, 486, 555, 621, 653], "permittivity_that_each_adds": [2.1, 54.3, 3.17, 0.59, 0.02, 0.9, 0.29, 2.96, 0.28, 2.48, 0.16, 1.6, 0.01, 0.0, 0.0], "other_optical_frequencies_cm-1": [114, 122, 202, 281, 312, 560, 601, 671, 685], "highest_polar_longitudinal_frequency_cm-1": 702}, "structure": {"cell": {"a": 5.143, "c": 10.653}, "sites": [["Pb", "2a", 0, 0, 0], ["Zr", "2b", 0, 0, 0.5], ["Zr", "4d", 0, 0.5, 0.25], ["O", "8i", 0.2284, 0.2284, 0.3429], ["O", "8i", 0.2474, 0.2474, 0.0982]], "relaxed_in": "r²SCAN", "starting_structure": "a guess, made by putting other elements into another crystal's structure, and relaxing or resizing it with learned potentials"}, "ground_state": {"method": "r²SCAN", "program": "dft", "energy_above_hull_meV_per_atom": 45, "magnetic_order": "none"}, "notes_on_the_results": {"notes": ["Of the 68.9 that the ions add to the mean permittivity, 54.3 comes from the vibration at 73 cm⁻¹ (kinetic energy 83% O and 15% Pb). The lowest vibration that adds 0.1 or more is at 49 cm⁻¹ (47% Pb, 29% Zr and 24% O), and adds 2.10. The polar vibrations' mean frequency, weighted by what each adds and taken over inverse squares, is 78 cm⁻¹.", "The lowest optical vibration's kinetic energy is 47% Pb, 29% Zr and 24% O, and the highest one's 100% O."]}, "run_times": {"this_property": ["r²SCAN DFPT Γ-point phonons, permittivity and Born charges with their ground state (12 atoms, 147 k-points, further k-points of its own for the field's response): 35 s on 16 vCPUs (AMD EPYC)."]}}